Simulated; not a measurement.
{"formula": "SeS", "space_group": "P1", "property": "Seebeck coefficient against doping and temperature", "of": {"carriers": "holes"}, "method": {"name": "Boltzmann equation at a constant relaxation time, on r²SCAN's bands with spin–orbit coupling and without rVV10", "program": "The DFT code and BoltzTraP2 26.3.1", "known_error": "In our only tests with gaps over 1 eV in r²SCAN, on three oxides and TiCoSb, whose gaps reach 2.2 eV, it fell short of all 14 measured coefficients, typically by a third. Our checks add no k-points between the lines that a note describes, so a value can occasionally be off by several times what they show, above all where many bands cross near an edge, as in a supercell."}, "notes": ["Each mass is that of one parabolic band with as many holes and the same conductivity or Seebeck coefficient.", "The values without an axis are for grains of all orientations side by side. In so low a symmetry the axes are the conductivity's principal ones, which are found anew at each doping and temperature.", "While one sign of carrier conducts, the coefficient depends on how the relaxation time changes with energy, and not on its length. The second set of values has scattering in proportion to the density of states, which in doped crystals missed measurements by more, nearly always falling short, and sometimes had the wrong sign.", "The highest power factor is sought among the dopings of 10¹⁷ to 10²¹ per cm³ that give the coefficient the carriers' own sign, and leave the Fermi level within 0.5 eV of the gap.", "Doping only moves the Fermi level in the static crystal's bands, which is crude at 10²¹ per cm³. Phonon drag and polarons are left out, and whether the crystal can be so doped or so heated isn't calculated.", "The remaining notes are on the crystal's structure and ground state.", "The gap in r²SCAN+rVV10 is typically 20 to 30% too narrow, by our tests."], "values": {"net_doping_per_cm3": [1e+18, 1e+19, 1e+20, 1e+21], "seebeck_coefficient_microvolt_per_K": {"300 K": [570, 373, 187, 61], "600 K": [667, 469, 275, 106], "900 K": [717, 519, 322, 138]}, "seebeck_coefficient_with_scattering_by_density_of_states_microvolt_per_K": {"300 K": [519, 322, 135, 28], "600 K": [605, 407, 214, 64], "900 K": [659, 461, 266, 95]}, "seebeck_coefficient_by_axis_microvolt_per_K": {"best conducting": {"300 K": [562, 365, 178, 59], "600 K": [658, 460, 267, 105], "900 K": [711, 513, 317, 136]}, "second": {"300 K": [571, 374, 185, 56], "600 K": [661, 463, 268, 99], "900 K": [709, 511, 314, 130]}, "third": {"300 K": [606, 409, 226, 72], "600 K": [704, 506, 309, 119], "900 K": [742, 544, 346, 150]}}, "conductivity_over_relaxation_time_1e18_per_ohm_m_s": {"300 K": [0.046, 0.46, 4.5, 37], "600 K": [0.041, 0.41, 4.0, 34], "900 K": [0.036, 0.36, 3.5, 31]}, "conductivity_over_relaxation_time_by_axis_1e18_per_ohm_m_s": {"best conducting": {"300 K": [0.075, 0.75, 7.2, 53], "600 K": [0.063, 0.62, 6.1, 49], "900 K": [0.053, 0.53, 5.2, 45]}, "second": {"300 K": [0.045, 0.45, 4.4, 34], "600 K": [0.039, 0.39, 3.8, 31], "900 K": [0.033, 0.33, 3.3, 27]}, "third": {"300 K": [0.017, 0.17, 1.8, 24], "600 K": [0.021, 0.21, 2.1, 23], "900 K": [0.021, 0.21, 2.1, 21]}}, "undoped_seebeck_coefficient_microvolt_per_K": {"900 K": 212}, "undoped_seebeck_coefficient_with_scattering_by_density_of_states_microvolt_per_K": {"900 K": 232}, "undoped_seebeck_coefficient_by_axis_microvolt_per_K": {"best conducting": {"900 K": 135}, "second": {"900 K": 273}, "third": {"900 K": 330}}, "undoped_conductivity_over_relaxation_time_1e18_per_ohm_m_s": {"900 K": 0.00085}, "undoped_conductivity_over_relaxation_time_by_axis_1e18_per_ohm_m_s": {"best conducting": {"900 K": 0.0013}, "second": {"900 K": 0.00075}, "third": {"900 K": 0.00047}}, "undoped_carriers_of_each_sign_per_cm3": {"900 K": 1.4e+16}, "fermi_level_below_the_valence_band_top_eV": {"300 K": [-0.11, -0.05, 0.03, 0.17], "600 K": [-0.27, -0.15, -0.03, 0.15], "900 K": [-0.46, -0.28, -0.1, 0.13]}, "conductivity_mass_in_electron_masses": {"300 K": [0.62, 0.62, 0.63, 0.76], "600 K": [0.69, 0.69, 0.7, 0.82], "900 K": [0.79, 0.79, 0.8, 0.91]}, "seebeck_mass_in_electron_masses": {"300 K": [1.8, 1.8, 1.8, 2.1], "600 K": [1.9, 1.9, 1.9, 1.9], "900 K": [1.9, 1.9, 1.9, 1.8]}, "highest_power_factor_over_relaxation_time_1e10_W_per_m_K2_s": {"300 K": 17, "600 K": 43, "900 K": 61}, "doping_at_that_power_factor_per_cm3": {"300 K": 3e+20, "600 K": 5e+20, "900 K": 7e+20}, "seebeck_coefficient_at_that_power_factor_microvolt_per_K": {"300 K": 118, "600 K": 152, "900 K": 170}, "gap_of_these_bands_eV": 1.58}, "structure": {"cell": {"a": 4.273, "b": 4.34, "c": 9.434, "alpha": 89.98, "beta": 90.27, "gamma": 118.15}, "sites": [["Se", "1a", 0, 0, 0], ["Se", "1a", 0.0042, 0.0058, 0.5108], ["Se", "1a", 0.7728, 0.2282, 0.1783], ["S", "1a", 0.5772, 0.8123, 0.8314], ["S", "1a", 0.5829, 0.811, 0.3437], ["S", "1a", 0.7697, 0.1977, 0.6795]], "relaxed_in": "r²SCAN+rVV10", "starting_structure": "a guess, made by putting other elements into another crystal's structure, and relaxing or resizing it with learned potentials"}, "ground_state": {"method": "r²SCAN+rVV10", "program": "dft", "energy_above_hull_meV_per_atom": 42, "magnetic_order": "none"}, "notes_on_the_results": {"notes": ["The bands have a gap of 1.58 eV, against a gap of 1.61 eV without spin–orbit coupling.", "Within 0.3 eV of their top, the valence bands have maxima at the zone-boundary point k = (0.5, −0.5, 0) (one valley), at the zone-boundary point k = (0.5, 0, 0) (one valley) and at the zone-boundary point k = (0, 0.5, 0) (one valley, 0.08 eV lower). Here k is in the reciprocal axes of the conventional cell. Valleys with a barrier of under 15 meV between them count as one. Where two bands cross, the interpolation can make the crossing look like a valley.", "The sums count the calculated bands' states within 1.2 eV of the band edges, with BoltzTraP2's limit on the Fermi function's argument (fd._FD_XMAX) set to 60. For the second set, our script finds the mean squared velocity at each energy in bins of 0.005 meV, on up to eight randomly shifted k-meshes.", "BoltzTraP2 interpolated the bands from 4,756 k-points that symmetry leaves distinct, and misses further points near the edges by about 1 meV. The crystal's lattice planes lie up to 9.4 Å apart, so each k-point near a band edge was put on a line of 16 across the zone, at right angles to those planes. As a check, the sums were repeated with lines of half as many, and with a Fourier series that is smoother from one line to the next, each time with other random shifts. That changes the given tables of Seebeck coefficients and conductivities by 1% or less, with a coefficient's size taken as at least 86 μV/K and at most 500.", "The undoped values hang on the gap, and the coefficient above all on the assumption that electrons and holes have the same relaxation time. At 900 K they hold only for a perfect crystal, since a real one's defects can outnumber so few carriers. At 300 and 600 K so few carriers cross the gap that they aren't given."]}, "run_times": {"this_property": ["r²SCAN single point, 2 runs (6 atoms): 10 s (60 k-points) and 21 s (252 k-points) on 4 vCPUs (AMD EPYC).", "r²SCAN single point with band energies, 5 runs (6 atoms, 60 k-points): from 11 s (bands at 15 k-points) to 26 s (bands at 205 k-points) on 4 vCPUs (AMD EPYC), summing to 83 s.", "r²SCAN+SOC single point with band energies, 3 runs (6 atoms, 60 k-points): from 23 s (bands at 269 k-points) to 31 s (bands at 304 k-points) on 16 vCPUs (AMD EPYC), summing to 78 s.", "r²SCAN+SOC single point with band energies, 17 runs (6 atoms, 60 k-points): from 93 s to 5.9 min (both of those: bands at 241 k-points) on 4 vCPUs (Intel Xeon), summing to 59 min.", "BoltzTraP2, band interpolation and Boltzmann transport, 2 runs (6 atoms, 18 bands, 4,756 irreducible k-points): 2.9 to 4.8 min each on 16 vCPUs.", "BoltzTraP2, band interpolation and Boltzmann transport (6 atoms, 18 bands, 2,380 irreducible k-points): 92 s on 4 vCPUs (AMD EPYC).", "BoltzTraP2, band interpolation and search for valleys (6 atoms, 18 bands, 660 irreducible k-points): 10 s on 4 vCPUs (AMD EPYC).", "Together these used 6.6 vCPU-hours."]}}